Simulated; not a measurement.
{"formula": "Pb4SeCl6", "space_group": "Cm", "property": "Bader charges", "method": {"name": "r²SCAN+rVV10, with Bader's analysis of the density", "program": "our DFT code", "known_error": "In our tests on over 100 crystals, our DFT code's and VASP's mean charges of an element differed by 0.01 e in the median, and by about 0.3 e at most, in perchlorates, where our DFT code's match a calculation with all the electrons."}, "notes": ["Sites are numbered by element in the order of the structure's list, and are given only where an element's atoms differ by 0.05 e or more.", "A Bader charge is not an oxidation state: in a salt it's usually smaller, and in an alloy it also counts how the atoms share the space.", "Our own script averages the atoms' charges, and gives any maximum of the density on a bond between two like atoms of a non-metal or metalloid to those atoms.", "The values leave out spin–orbit coupling.", "The remaining notes are on the crystal's structure and ground state.", "Without spin–orbit coupling, the gap in r²SCAN+rVV10 of a halide of Tl or Pb is typically about 10% too narrow.", "With spin–orbit coupling a gap in r²SCAN+rVV10 is usually too narrow, so it needn't be nearer the real one than the gap without."], "caution": "The crystal's structure or ground state is in some doubt; see the notes after the results.", "structure": {"cell": {"a": 17.168, "b": 4.293, "c": 9.289, "beta": 120.96}, "sites": [["Pb", "2a", 0, 0, 0], ["Pb", "2a", 0.2553, 0, 0.5071], ["Pb", "2a", 0.4927, 0, 0.4761], ["Pb", "2a", 0.724, 0, -0.0348], ["Se", "2a", 0.5148, 0, 0.8107], ["Cl", "2a", 0.1367, 0, 0.6611], ["Cl", "2a", 0.1964, 0, 0.1392], ["Cl", "2a", 0.378, 0, 0.0889], ["Cl", "2a", 0.6219, 0, 0.3352], ["Cl", "2a", 0.8123, 0, 0.7466], ["Cl", "2a", 0.866, 0, 0.4105]], "relaxed_in": "r²SCAN+rVV10", "starting_structure": "a calculated one from the Alexandria database"}, "values": {"mean_charges_e": {"Pb": 1.26, "Se": -0.89, "Cl": -0.69}, "charges_of_unlike_sites_e": {"Pb1": 1.13, "Pb2": 1.35, "Pb3": 1.26, "Pb4": 1.31}, "mean_basin_volumes_Å3": {"Pb": 24.0, "Se": 32.9, "Cl": 27.4}}, "ground_state": {"method": "r²SCAN+rVV10", "program": "our DFT code", "energy_above_hull_meV_per_atom": 28, "magnetic_order": "none"}, "notes_on_the_results": {"notes": ["The remaining notes are on the crystal's structure and ground state.", "The crystal's relaxation moved far from the starting structure."]}, "run_times": {"this_property": ["Our DFT code, r²SCAN+rVV10 single point with Bader charges (11 atoms, 135 k-points): 20 s on 16 vCPUs (Intel Xeon)."]}}